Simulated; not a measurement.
{"formula": "TbCo2Si2", "space_group": "I4/mmm", "property": "Bader charges", "method": {"name": "r²SCAN, with Bader's analysis of the density", "program": "our DFT code", "known_error": "In our tests on ten compounds of lanthanides with 4f in the core, our DFT code's charge on the lanthanide was 0.03 to 0.08 e higher than VASP's, and no other element's differed by more."}, "notes": ["A Bader charge is not an oxidation state: in a salt it's usually smaller, and in an alloy it also counts how the atoms share the space.", "Our own script averages the atoms' charges, and gives any maximum of the density on a bond between two like atoms of a non-metal or metalloid to those atoms.", "Electrons between the atoms, as in an electride, count as an atom's unless the density has a maximum there.", "The remaining notes are on the crystal's structure and ground state.", "Tb is calculated as trivalent, with its 4f electrons held in the core, so their moment and levels are left out. Its PAW file is pslibrary's, regenerated with an added f projector that was set by agreement with VASP."], "values": {"mean_charges_e": {"Tb": 1.6, "Co": -0.63, "Si": -0.17}, "mean_basin_volumes_Å3": {"Tb": 15.5, "Co": 13.6, "Si": 14.8}}, "structure": {"cell": {"a": 3.855, "c": 9.74}, "sites": [["Tb", "2a", 0, 0, 0], ["Co", "4d", 0, 0.5, 0.25], ["Si", "4e", 0, 0, 0.3701]], "relaxed_in": "r²SCAN", "starting_structure": "a measured one from the Crystallography Open Database"}, "ground_state": {"method": "r²SCAN", "program": "our DFT code", "energy_above_hull_meV_per_atom": 0, "magnetic_order_without_4f_moments": "none"}, "run_times": {"this_property": ["Our DFT code, r²SCAN single point with Bader charges (5 atoms, 1,200 k-points): 14 s on 4 vCPUs (AMD EPYC)."]}}